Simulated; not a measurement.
{"formula": "SrIr2Si2", "space_group": "P4/nmm", "property": "electric field gradients and quadrupole couplings", "method": {"name": "r²SCAN", "program": "dft", "known_error": "These runs use's own PAW data, which differ from the ground state's."}, "notes": ["The gradients are for atoms at rest. Vzz is the tensor's principal value of largest size. A coupling is the size of eQVzz/h, for the isotope's tabulated quadrupole moment Q (Stone, IAEA, INDC(NDS)-0833, 2021). A site's number counts its element's sites in the structure's order.", "Spin–orbit coupling is left out, which can move the gradients at and beside Ir. In our tests it moved some heavy elements' by next to nothing, and Bi's in Bi₂Se₃ by over half."], "caution": "Some of these results are doubtful; see the notes after them.", "values": {"sites": {"Sr": {"Vzz_1e21_V_per_m2": 1.96, "asymmetry": 0.0, "isotope": "87Sr", "quadrupole_coupling_size_MHz": 14.4, "highest_NQR_line_MHz": 2.4}, "Ir1": {"Vzz_1e21_V_per_m2": 15.5, "asymmetry": 0.0, "Vzz_axis": "along c", "isotope": "191Ir", "quadrupole_coupling_size_MHz": 307, "highest_NQR_line_MHz": 153}, "Ir2": {"Vzz_1e21_V_per_m2": -13.5, "asymmetry": 0.0, "Vzz_axis": "along c (towards a neighbouring Si)", "isotope": "191Ir", "quadrupole_coupling_size_MHz": 267, "highest_NQR_line_MHz": 133}, "Si1": {"Vzz_1e21_V_per_m2": -2.75, "asymmetry": 0.0}, "Si2": {"Vzz_1e21_V_per_m2": -1.27, "asymmetry": 0.0}}}, "structure": {"origin_choice": 2, "cell": {"a": 4.173, "c": 10.113}, "sites": [["Sr", "2c", 0.25, 0.25, 0.2522], ["Ir", "2a", 0.75, 0.25, 0], ["Ir", "2c", 0.25, 0.25, 0.6243], ["Si", "2b", 0.75, 0.25, 0.5], ["Si", "2c", 0.25, 0.25, 0.8774]], "relaxed_in": "r²SCAN", "starting_structure": "a calculated one from the Alexandria database"}, "ground_state": {"method": "r²SCAN", "program": "dft", "energy_above_hull_meV_per_atom": 81, "magnetic_order": "none"}, "notes_on_the_results": {"notes": ["By Löwdin's projections in the DFT code, Ir1's d orbitals hold 8.10 electrons, and dxy + dx²−y² − (dxz + dyz)/2 − dz² is −0.26, with z along the axis of Vzz; Ir2's d orbitals hold 8.16 electrons, and dxy + dx²−y² − (dxz + dyz)/2 − dz² is +0.02, with z along the axis of Vzz. These counts move charge from anions to cations, so they compare only between sites with like neighbours, and to about 0.03 electron. A positive imbalance makes Vzz more positive, but uneven p orbitals, which aren't counted, often outweigh it.", "The gradient at Ir1 and Ir2 is less sure than the known error says.", "At Sr, Si1 and Si2, a coarser mesh of k-points may change the gradient by up to a quarter, or by 0.04 × 10²¹ V/m² where it is small.", "The remaining notes are on the crystal's structure and ground state.", "The crystal lies 81 meV per atom above another structure of this formula, one built by analogy with a form of BaIr₂Si₂, in space group P2_1/c."]}, "run_times": {"this_property": ["r²SCAN single point with electric field gradients (10 atoms, 2,250 k-points): 97 s on 4 vCPUs (Intel Xeon).", "r²SCAN single point with electric field gradients on a coarser k-mesh as a check (10 atoms, 1,024 k-points): 52 s on 4 vCPUs (Intel Xeon).", "r²SCAN single point (10 atoms, 486 k-points): 29 s on 4 vCPUs (Intel Xeon).", "Together these used 12 vCPU-minutes."]}}